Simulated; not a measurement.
{"formula": "BaMo2TeO9", "space_group": "P2_1", "property": "band gap", "method": {"name": "HSE06, without phonons or spin–orbit coupling, but for the values that name the coupling", "program": "dft"}, "notes": ["HSE06's band edges were sought on its k-mesh, at points where the ground state's bands lie at or near their edges, and where its own levels pointed to a narrower gap. So a place that symmetry doesn't fix is usually taken from those bands, and is only rough.", "The change that spin–orbit coupling makes to the gap is from HSE06 made self-consistent with it.", "Coordinates of k are in the reciprocal axes of the conventional cell."], "values": {"band_gap_eV": 4.09, "gap_type": "indirect", "valence_top_at": "near k = (0.27, 0, −0.06)", "conduction_bottom_at": "near k = (0.05, 0, 0.2)", "least_direct_gap_eV": 4.17, "least_direct_gap_at": "near k = (0.14, 0, 0.12)", "band_gap_with_spin_orbit_eV": 4.07, "least_direct_gap_with_spin_orbit_eV": 4.14}, "structure": {"cell": {"a": 5.566, "b": 7.488, "c": 8.852, "beta": 90.74}, "sites": [["Ba", "2a", 0.2221, 0, 0.4333], ["Mo", "2a", 0.2759, 0.5273, 0.2719], ["Mo", "2a", 0.2893, 0.7065, 0.8254], ["Te", "2a", 0.1168, 0.2682, 0.9227], ["O", "2a", 0.0029, 0.1492, 0.6947], ["O", "2a", 0.0393, 0.4864, 0.8312], ["O", "2a", 0.0484, 0.3492, 0.1289], ["O", "2a", 0.2103, 0.6868, 0.0578], ["O", "2a", 0.211, 0.7237, 0.6343], ["O", "2a", 0.2737, 0.3727, 0.4183], ["O", "2a", 0.4716, 0.9081, 0.8566], ["O", "2a", 0.4844, 0.0495, 0.171], ["O", "2a", 0.4823, 0.6845, 0.3363]], "relaxed_in": "r²SCAN", "starting_structure": "a measured one from the Crystallography Open Database"}, "ground_state": {"method": "r²SCAN", "program": "dft", "energy_above_hull_meV_per_atom": 4, "band_gap_eV": 3.14, "band_gap_with_spin_orbit_eV": 3.12, "magnetic_order": "none"}, "notes_on_the_results": {"on_the_method": {"known_error": "In our tests on 35 oxides of early transition metals to which it gave over 4 eV, HSE06's gap was always wider than the measured one, mostly an edge of absorption, by 1.0 eV on average."}}, "run_times": {"this_property": ["HSE06 single point with band energies, 2 runs (26 atoms): 32 s (12 k-points, bands at 3 k-points) and 42 s (16 k-points, bands at 4 k-points) on 16 vCPUs (AMD EPYC).", "HSE06+SOC single point with band energies (26 atoms, 12 k-points, bands at 3 k-points): 2.5 min on 32 vCPUs (AMD EPYC).", "Together these used 1.7 vCPU-hours."]}}